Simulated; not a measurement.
{"what": "The least recoil energy that knocks Zr off a surface, as in sputtering and in the ion step of plasma atomic layer etching", "surface": "bare monoclinic ZrO₂(-111), then modified (O replaced by 2 Cl: 4 in the cell, or 3.0 per nm²)", "kick": "It's given to the Zr atom, along the outward normal.", "series": "Other records change the material, its ending, the modifier, its coverage, the kicked atoms or the angle.", "method": "Born–Oppenheimer molecular dynamics in plane-wave PAW DFT, with r²SCAN in VASP, a cutoff of 400 eV and no dipole correction. It has Γ alone, Gaussian smearing of 0.08 eV, whose free energy it follows, and the PAW files Cl, O and Zr_sv.", "search": "The kicked atoms are given one common velocity, and the rest start still, at 0 K. Velocity Verlet moves them on VASP's forces, with no thermostat and a time step that keeps each move under about 0.1 Å. As bonds stretch, the electrons are solved again from spin-polarised starts, and a lower state is taken. A trial near the threshold then goes back to about where that state became the lower. The energy that it still gains is added to the outward motion of the kicked atoms and their ligands. A trial ends once the leading atom has turned back, or has come clear, with whatever it carries, by 2.5 Å more than the covalent radii's sum and at least 4 Å, or by 0.8 Å less once it's over the whole slab and pulled by under 0.2 eV/Å. One that does neither in 1.6 ps or 700 steps, or that nears the slab's next image, counts as not leaving. One that is clear counts as leaving if it has energy to spare. That is its kinetic energy along the normal, less the binding that remains and the numerical drift of the total energy, of which a hot molecule, or one with atoms that weren't kicked, is charged only its rise's share. The binding comes from the slab and the fragment calculated apart, each neutral and as it stands. Kicks are tried until one that takes it off and one that doesn't lie within 6%. That assumes that a stronger kick never does less, which can fail where the atom runs into others or can take them with it. Where that seemed likely, a weaker kick was tried too.", "limits": "This is one site and one direction, and counts only the first flight. What leaves is taken to be neutral, and the electrons stay in their lowest state that was found. Their total spin is free to change, which a real flight may be too quick for, and would then cost more. There are no vibrations, which would spread the threshold, and no spin–orbit coupling, which would lower it for a heavy open-shell atom. It isn't the ion energy at which sputtering begins, since an ion passes on only part of its energy, and that has to be turned outwards.", "check_against_measurements": "Three thresholds in r²SCAN were checked against electron-beam damage. A threshold's largest part is the energy to free an atom, which was checked by 24 elements' cohesive energies, without zero-point or spin–orbit terms. In r²SCAN those are a mean of 0.36 eV (6%) off, and the differences between elements 0.51 eV (25%), of which 94% have the right sign. The three thresholds meet the marks that were set beforehand, and those differences miss theirs, of 20%. Neither check has a surface of this sort, so it's unchecked.", "slab": "Zr₃₆Cl₈O₆₈, over 133 Å². The slab was cut from the bulk crystal, with 3 trilayers, of which the lowest is held. Its back is bare and relaxed. The modified layer is the lowest, in r²SCAN+rVV10 in our DFT code, of those that learned potentials proposed after 9,265 trial structures. A plasma leaves a layer that is less ordered, and often thicker. Its lattice is r²SCAN+rVV10's, from our DFT code. Its free atoms were relaxed in r²SCAN in VASP, to a largest force of 0.03 eV/Å.", "threshold_in_r²SCAN": {"eV": 20.2, "between_eV": [19.81, 20.5], "found": "as the middle of those two kicks, to within 1.7%", "the_Zr_leaves_just_above_it_as": "ZrCl₂O"}, "the_kicked_atoms": {"about": "In r²SCAN, before the kick. Bonds are judged by distance, up to 1.25 times the covalent radii's sum, but none is counted between a compound's cations, and only one for an H on a non-metal. Bader's charges scatter by about 0.1 e between like atoms.", "kicked_mass_Da": 91.2, "depth_of_the_Zr_under_the_highest_atom_Å": 2.35, "bonds_to_the_rest_Å": {"Zr–O": [1.99, 2.0, 2.05, 2.16], "Zr–Cl": [2.56, 2.77]}, "in_the_way": "Going straight, a kicked Zr would pass 2.47 Å from Cl 105. They're 2.77 Å apart at rest, and their covalent radii sum to 2.77. So it probably has to squeeze past, and the threshold may not be a measure of its bonds alone.", "Bader_charges_e": {"the_kicked_Zr": 2.56, "mean_of_the_atoms_that_hold_it": {"Cl": -0.69, "O": -1.31}}, "the_slab's_gap_on_these_k_points_eV": 3.58}, "frozen_removal_energy": {"about": "The energy to take the kicked atoms far away with every atom frozen, theirs and the slab's, as single points on the r²SCAN structure. The slab and the free atoms are each neutral, and each the lowest that a few starting spins led to. The other methods start from r²SCAN's electronic states, and only rVV10 has long-range dispersion. Nothing relaxes, so it's more than a desorption energy.", "eV": {"r²SCAN": 22.32, "r²SCAN+rVV10": 22.66, "PBEsol": 22.67, "RPBE": 20.45, "HSE06": 22.88}, "the_methods": "agree that it costs energy", "spread_eV": 2.43, "spread_%_of_r²SCAN's": 10.9, "moments_in_r²SCAN_μB": {"free Zr": 4, "the slab that is left": 4.0}, "note": "That is r²SCAN's lowest state of the free atom, but the real one's has 2 unpaired electrons, by ASE's table."}, "trials_in_r²SCAN": [{"kick_eV": 17.6, "outcome": "the Zr turned back", "after_fs": 360, "steps_calculated": 138, "highest_rise_Å": 3.62, "drift_of_the_total_energy_%_of_the_kick": 3.4}, {"kick_eV": 18.78, "outcome": "ZrCl₂O comes clear, but would fall back", "after_fs": 705, "steps_calculated": 270, "highest_rise_Å": 6.09, "binding_that_remains_eV": 0.02, "spare_eV": -0.02, "drift_of_the_total_energy_%_of_the_kick": 8.0}, {"kick_eV": 19.81, "outcome": "the Zr turned back", "after_fs": 448, "steps_calculated": 211, "highest_rise_Å": 5.01, "drift_of_the_total_energy_%_of_the_kick": 4.5}, {"kick_eV": 20.5, "outcome": "ZrCl₂O leaves", "after_fs": 336, "steps_calculated": 167, "highest_rise_Å": 5.97, "binding_that_remains_eV": -0.01, "spare_eV": 0.42, "drift_of_the_total_energy_%_of_the_kick": 3.5}, {"kick_eV": 23.95, "outcome": "ZrCl₂O leaves", "after_fs": 176, "steps_calculated": 117, "highest_rise_Å": 5.69, "kinetic_energy_along_the_normal_eV": 4.3, "binding_that_remains_eV": 0.1, "spare_eV": 3.91, "drift_of_the_total_energy_%_of_the_kick": 2.2}, {"kick_eV": 31.55, "outcome": "ZrCl₂O leaves", "after_fs": 150, "steps_calculated": 125, "highest_rise_Å": 6.57, "kinetic_energy_along_the_normal_eV": 9.26, "binding_that_remains_eV": 0.18, "spare_eV": 8.8, "gained_by_changes_of_spin_state_eV": 0.01, "drift_of_the_total_energy_%_of_the_kick": 1.5}], "the_slowest_flight_that_left": {"about": "In r²SCAN, after the kick of 20.5 eV. The rise, the kinetic energy and the pull are along the normal, for the centre of mass of the kicked atoms with any ligands that hung on them, less any that have broken away. Their moment is that within the PAW spheres, which hold only part of it.", "columns": ["fs", "rise_Å", "kinetic_energy_eV", "the_cell's_potential_energy_eV", "pull_back_eV_per_Å", "moment_μB"], "rows": [[8.25, 0.53, 18.39, 2.03, 6.9, 0.0], [17.34, 1.07, 14.34, 5.1, 7.33, 0.0], [25.81, 1.51, 11.44, 6.29, 6.05, 0.0], [37.09, 2.02, 8.22, 7.58, 6.8, 0.0], [51.83, 2.56, 4.52, 9.08, 5.82, 0.0], [69.99, 3.03, 2.02, 11.52, 6.87, 0.0], [112.32, 3.51, 0.28, 11.4, -0.15, 0.0], [172.08, 4.02, 0.56, 12.46, 4.91, 0.0], [208.84, 4.52, 1.16, 12.97, 3.1, 0.0], [244.15, 5.03, 0.79, 13.54, 1.28, 0.0], [285.1, 5.52, 0.8, 12.27, 1.98, 0.0]], "hardest_pull_eV_per_Å": 7.87, "at_a_rise_of_Å": 0.8, "as_ZrCl₂O_comes_clear": {"angle_from_the_normal_deg": 53, "kinetic_energy_of_its_sideways_motion_eV": 1.27, "kinetic_energy_of_its_rotation_and_vibration_eV": 1.38, "kinetic_energy_of_the_slab_eV": 3.46, "largest_move_of_an_atom_of_the_slab_Å": 0.86}}, "least_energy_of_a_particle_that_could_give_the_kick": {"about": "By the kinematics of one elastic head-on collision, from the r²SCAN threshold. They hold only for one direct hit from behind the atom, as by an electron that has crossed a thin foil, and aren't thresholds for a plasma's ions.", "an_ion_eV": {"He": 125.0, "Ne": 34.0, "Ar": 23.8, "Kr": 20.2, "Xe": 20.8}, "an_electron_keV": 546.0}, "tests_of_the_method": {"The frozen removal energy in r²SCAN on a shifted 2×2 mesh": {"eV": 22.33, "difference_eV": 0.01, "difference_%": 0.1}}, "structure": {"about": "In Å, with atoms counted from 0.", "cell": [[11.97, 0.0, 0.0], [-4.981, 11.115, 0.0], [0.0, 0.0, 24.2]], "symbols": ["O", "O", "O", "O", "O", "O", "O", "O", "O", "Zr", "Zr", "Zr", "O", "O", "O", "Zr", "Zr", "Zr", "Zr", "Zr", "Zr", "O", "O", "O", "Zr", "Zr", "Zr", "O", "O", "O", "O", "O", "O", "O", "O", "O", "O", "O", "O", "O", "O", "O", "O", "O", "O", "Zr", "Zr", "Zr", "O", "O", "O", "Zr", "Zr", "Zr", "Zr", "Zr", "Zr", "O", "O", "O", "Zr", "Zr", "Zr", "O", "O", "O", "O", "O", "O", "O", "O", "O", "O", "O", "O", "O", "O", "O", "O", "O", "O", "Zr", "Zr", "Zr", "O", "O", "O", "Zr", "Zr", "Zr", "Zr", "Zr", "Zr", "O", "O", "O", "Zr", "Zr", "Zr", "O", "O", "O", "O", "O", "Cl", "Cl", "Cl", "Cl", "Cl", "Cl", "Cl", "Cl"], "positions": [[-3.298, 10.642, 2.0], [2.352, 6.937, 2.0], [8.003, 3.232, 2.0], [5.032, 4.147, 2.446], [10.682, 0.442, 2.446], [-0.619, 7.852, 2.446], [4.436, 0.532, 2.537], [5.106, 7.942, 2.537], [-1.214, 4.237, 2.537], [-1.773, 9.757, 2.899], [3.877, 6.052, 2.899], [9.528, 2.347, 2.899], [2.582, 4.364, 2.926], [8.232, 0.659, 2.926], [-3.069, 8.069, 2.926], [3.832, 2.599, 3.155], [4.501, 10.009, 3.155], [-1.819, 6.304, 3.155], [0.657, 3.833, 3.431], [6.307, 0.128, 3.431], [6.976, 7.538, 3.431], [1.8, 2.027, 3.142], [2.47, 9.437, 3.142], [8.12, 5.732, 3.142], [0.589, 0.353, 3.428], [1.258, 7.762, 3.428], [6.909, 4.058, 3.428], [5.876, 2.143, 3.948], [6.546, 9.553, 3.948], [0.226, 5.848, 3.948], [0.108, 9.667, 4.149], [5.758, 5.962, 4.149], [-0.562, 2.257, 4.149], [-2.708, 10.508, 4.498], [2.943, 6.803, 4.498], [8.593, 3.098, 4.498], [3.749, 2.963, 5.126], [4.448, 10.368, 5.14], [-1.887, 6.658, 5.153], [1.024, 3.917, 5.526], [6.69, 0.193, 5.523], [7.385, 7.608, 5.541], [0.249, 0.309, 5.739], [0.929, 7.742, 5.755], [6.574, 4.031, 5.74], [5.526, 2.085, 6.063], [6.242, 9.46, 6.045], [-0.13, 5.802, 6.097], [4.253, 0.468, 6.248], [4.936, 7.873, 6.193], [-1.391, 4.15, 6.289], [0.397, 9.725, 6.337], [6.048, 6.015, 6.336], [-0.269, 2.309, 6.309], [-2.697, 10.99, 6.482], [2.967, 7.295, 6.481], [8.61, 3.543, 6.513], [-1.556, 9.153, 6.58], [4.101, 5.459, 6.579], [9.771, 1.706, 6.587], [2.791, 3.884, 6.757], [8.457, 0.155, 6.762], [-2.8, 7.553, 6.831], [1.761, 1.896, 7.096], [2.497, 9.312, 7.114], [8.137, 5.553, 7.125], [1.674, 5.713, 7.306], [7.316, 1.977, 7.243], [-3.98, 9.406, 7.334], [4.477, 2.987, 7.588], [5.222, 10.294, 7.637], [-1.127, 6.625, 7.677], [0.479, 10.135, 8.402], [6.111, 6.571, 8.414], [-0.252, 2.74, 8.454], [-2.4, 11.118, 8.634], [3.306, 7.369, 8.635], [8.964, 3.473, 8.751], [2.408, 3.756, 8.888], [8.236, 0.172, 8.91], [-3.234, 7.446, 8.963], [1.543, 1.773, 9.252], [2.165, 9.154, 9.239], [7.842, 5.461, 9.208], [0.186, 0.223, 9.499], [0.909, 7.604, 9.44], [6.51, 3.919, 9.141], [2.086, 5.796, 9.493], [7.451, 2.06, 9.483], [-3.584, 9.48, 9.507], [4.532, 3.326, 9.601], [5.271, 10.603, 9.589], [-1.103, 7.074, 9.847], [5.618, 1.391, 9.32], [6.439, 8.904, 9.92], [0.141, 5.215, 9.813], [-0.702, 11.017, 9.895], [4.975, 7.281, 9.956], [-1.194, 3.743, 9.903], [-1.523, 9.065, 9.809], [4.138, 5.289, 9.931], [3.339, 1.779, 10.3], [4.0, 9.162, 10.265], [-2.372, 5.376, 10.267], [0.561, 2.774, 11.494], [9.527, 1.612, 11.157], [1.168, 10.211, 11.432], [6.772, 6.271, 11.468], [6.331, 2.772, 11.74], [2.803, 6.897, 11.728], [-0.875, 7.18, 12.25], [9.086, 10.562, 11.73]], "held_atoms": [0, 1, 2, 3, 4, 5, 6, 7, 8, 9, 10, 11, 12, 13, 14, 15, 16, 17, 18, 19, 20, 21, 22, 23, 24, 25, 26, 27, 28, 29, 30, 31, 32, 33, 34, 35], "kicked_atoms": [98], "direction_of_the_kick": [0, 0, 1], "moves_of_over_0.2_Å_by_the_end_of_the_trial_at_20.5_eV": {"O 68": [-0.05, -0.18, 0.15], "O 74": [0.08, -0.14, -0.19], "O 75": [-0.14, -0.13, 0.1], "O 77": [-0.23, -0.01, 0.02], "O 80": [0.01, -0.23, -0.05], "Zr 83": [-0.13, -0.2, -0.04], "O 84": [-0.13, -0.16, 0.13], "O 86": [-0.21, 0.01, 0.15], "Zr 87": [-0.18, -0.2, -0.12], "Zr 92": [0.12, -0.14, -0.38], "Zr 97": [-0.1, -0.15, -0.13], "Zr 98": [2.37, 3.87, 5.97], "O 101": [-0.27, -0.1, 0.01], "O 103": [5.08, 2.2, 4.61], "Cl 104": [0.13, 2.53, 3.51], "Cl 107": [0.37, -0.03, 0.05], "Cl 108": [-0.29, -0.19, 0.01], "Cl 109": [-0.71, -0.47, -0.08], "Cl 110": [-0.16, -0.05, 3.01], "Cl 111": [-0.25, -0.08, 0.16]}}, "run_times": ["r²SCAN relaxation in VASP (112 atoms): 921 s on 32 vCPUs (AMD EPYC).", "single point in VASP (r²SCAN), 8 runs (108 to 112 atoms): 190 to 2,478 s each on 32 vCPUs (AMD EPYC, Intel Xeon).", "single points of a free atom or molecule in VASP, in several spin states (r²SCAN), 5 runs (1 to 4 atoms): 112 to 1,186 s each on 16 vCPUs (AMD EPYC, Intel Xeon).", "a leg of a r²SCAN trajectory in VASP, 24 runs (112 atoms): 586 to 6,018 s each on 32 vCPUs (AMD EPYC, Intel Xeon).", "single points in VASP (r²SCAN, r²SCAN+rVV10, PBEsol, RPBE), 2 runs (111 to 112 atoms): 274 to 932 s each on 32 vCPUs (AMD EPYC).", "single points of a free atom or molecule in VASP, in several spin states (r²SCAN, r²SCAN+rVV10, PBEsol, RPBE) (1 atoms): 1,006 s on 16 vCPUs (AMD EPYC).", "r²SCAN single point in VASP, with Bader's charges by critic2 (112 atoms): 288 s on 32 vCPUs (AMD EPYC).", "single points in VASP (r²SCAN, HSE06), 2 runs (111 to 112 atoms): 816 to 3,771 s each on 32 vCPUs (AMD EPYC, Intel Xeon).", "single points of a free atom or molecule in VASP, in several spin states (r²SCAN, HSE06) (1 atoms): 779 s on 16 vCPUs (Intel Xeon)."]}